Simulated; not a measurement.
{"formula": "Gd3U2O10", "space_group": "Cm", "property": "effective masses", "method": {"name": "r²SCAN+U without spin–orbit coupling or phonons, as the bare bands' conductivity masses, averaged over each edge's carriers at 300 K", "program": "The DFT code and BoltzTraP2 26.3.1"}, "notes": ["A carrier's mass is the harmonic mean over directions.", "The distance to the next band is the least at one k-point, among the states within 0.1 eV of the edge.", "A density-of-states mass is that of one band with both spins which would hold as many carriers.", "The moments are held in their order, which a real crystal may have lost at 300 K. Another order, even of nearly the same energy, can halve or double a heavy mass.", "Values are capped at 50 mₑ. A heavier mass is only rough, and the interpolation's noise can make it far too light.", "These masses can depend strongly on the U, and with the same U two codes differed by a quarter in one of our tests. Real carriers in such a crystal may hop as small polarons, which are left out.", "In reality an actinide's 5f bands are much changed by spin–orbit coupling and by correlation, which are left out, so the figures for any edge that is made of them are only a rough guide.", "Coordinates of k are in the reciprocal axes of the conventional cell.", "The remaining notes are on the crystal's structure and ground state.", "The ground state's moments on uranium are the spins alone, without the orbital moments that spin–orbit coupling brings. The real moments on uranium, and their order, may be quite different, or they may vanish.", "In our tests on UO₂, CeO₂ and CeF₃, the gap in r²SCAN+U was about 1 to 3 eV too narrow (against the measured gaps in Chen and Kaltsoyannis, J. Phys. Chem. C 126, 11426, 2022; Lukens et al., Chemical Science, 2023; and Itoh et al., Journal of Luminescence, 2009).", "With spin–orbit coupling a gap in r²SCAN+U is usually too narrow, so it needn't be nearer the real one than the gap without.", "r²SCAN+U can choose the wrong magnetic order, or give one to a crystal that really has none.", "With a U, an order of the f orbitals can distort a crystal far more than it really does."], "caution": "Some of these results are doubtful; see the notes after them.", "values": {"electron_mass_mₑ": 5.9, "electron_masses_by_direction_mₑ": {"at 2° from the normal to the ab plane": 3.7, "along b": 4.3, "at 2° from a": "over 50"}, "electron_density_of_states_mass_mₑ": 4.9, "effective_density_of_conduction_states_at_300_K_per_cm3": 2.7e+20, "conduction_bottom_at": "zone-boundary point k = (1, 0, 0)", "distance_to_the_next_conduction_band_of_its_spin_eV": 0.06, "distance_to_the_conduction_bottom_of_the_other_spin_eV": 0.23, "hole_mass_mₑ": 21, "hole_masses_by_direction_mₑ": {"along b": 7.6, "at 3° from the normal to the ab plane": "over 50", "at 3° from a": "over 50"}, "hole_density_of_states_mass_mₑ": 14, "effective_density_of_valence_states_at_300_K_per_cm3": 1.3e+21, "valence_top_at": "zone-boundary point k = (0.5, 0.5, −0.5)", "distance_to_the_next_valence_band_of_its_spin_eV": 1.01, "distance_to_the_valence_top_of_the_other_spin_eV": 0.91}, "structure": {"cell": {"a": 11.807, "b": 5.38, "c": 8.38, "beta": 133}, "sites": [["Gd", "2a", 0, 0, 0], ["Gd", "2a", 0.2035, 0, 0.8075], ["Gd", "2a", 0.6018, 0, 0.402], ["U", "2a", 0.4061, 0, 0.609], ["U", "2a", 0.8004, 0, 0.1997], ["O", "4b", 0.0957, 0.2695, 0.8959], ["O", "4b", 0.2109, 0.2473, 0.3006], ["O", "4b", 0.3066, 0.2383, 0.6909], ["O", "4b", 0.3966, 0.2572, 0.1122], ["O", "4b", 0.4981, 0.244, 0.5142]], "relaxed_in": "r²SCAN+U (U = 1 eV on uranium)", "starting_structure": "a guess, made by putting other elements into another crystal's structure, and relaxing or resizing it with learned potentials"}, "ground_state": {"method": "r²SCAN+U", "program": "dft", "energy_above_hull_meV_per_atom": 9, "magnetic_order": "ferrimagnetic", "kind_of_order_is_decided_in_this_method": false}, "notes_on_the_results": {"notes": ["Electrons, whose edge lies at the zone-boundary point k = (1, 0, 0): 3.73 mₑ at 2° from the normal to the ab plane, 4.28 along b and 220 at 2° from a, with a harmonic mean of 5.93. Their density-of-states mass, that of one band with both spins which would hold as many carriers as all their valleys do, is 4.92 mₑ. At the edge's own wavevector, the next band of its spin lies 0.38 eV higher. Among the states within 0.1 eV of the edge, that vertical distance falls to about 0.06 eV. The other spin's edge lies about 0.23 eV higher.", "Holes, whose edge lies at the zone-boundary point k = (0.5, 0.5, −0.5): 7.61 mₑ along b, 90 at 3° from the normal to the ab plane and 3100 at 3° from a, with a harmonic mean of 21.0. Their density-of-states mass, that of one band with both spins which would hold as many carriers as all their valleys do, is 13.9 mₑ. At the edge's own wavevector, the next band of its spin lies 1.48 eV lower. Among the states within 0.1 eV of the edge, that vertical distance falls to about 1.01 eV. The other spin's edge lies about 0.91 eV lower.", "The gap of these bands, 1.10 eV, is well under HSE06's, 2.33, so their edges may be other states than the real ones, or have other shapes.", "The remaining notes are on the crystal's structure and ground state.", "The crystal's relaxation began in space group C2/m with 15 atoms in the primitive cell, and didn't keep that symmetry.", "Another structure of this formula, one built by analogy with a form of La₃U₂O₁₀, in space group P-1, lies 9 meV per atom below the crystal.", "The magnetic order is undecided, since the lowest states are too close to rank with confidence.", "Against the structure on which the magnetic orders were first compared, the lowest one's relaxation shifts atoms by up to 0.05 Å."], "on_the_method": {"known_error": "We have no test on magnets or on bands as narrow as its electrons' and holes', whose masses depend strongly on the functional and the U, and whose real carriers often hop as small polarons."}}, "run_times": {"this_property": ["r²SCAN+U single point with band energies, 5 runs (15 atoms, 240 k-points, spin-polarised): from 2.9 min (bands at 82 k-points) to 5.2 min (bands at 320 k-points) on 16 vCPUs (Intel Xeon), summing to 20 min.", "BoltzTraP2, band interpolation and Boltzmann transport (15 atoms, 10 bands, 347 irreducible k-points): 5 s on 4 vCPUs (Intel Xeon).", "Together these used 5.3 vCPU-hours."]}}